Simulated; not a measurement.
{"series": "The ions of Pd(hfac)X, in the gas", "what_changes": "the ligand X", "about": "These values are gathered from the members' own records, and the series may have further members that aren't given here. A pair of members is compared in the methods that have both. The methods disagree on it if two put it in opposite orders, each by more than any stated margin, and it's otherwise too close to tell if one is within that margin. Signs are counted likewise. A percentage is null where the mean size is within the margin. Agreement between methods doesn't show that they're right.", "quantities": [{"quantity": "the vertical ionisation energy, in eV", "methods_and_checks": ["Single points in PySCF, in a triple-zeta basis with diffuse functions (quadruple zeta for CCSD(T)), on ωB97X-D3(BJ) structures, with a shared spin–orbit shift and, unless the value is vertical, zero-point energy. A member may never have been made. The check that follows covers only the members that are marked as within it. On 24 measured vertical ionisation energies of transition metals' compounds (d⁰ and d¹⁰ halides and oxides, metallocenes and two carbonyls), ωB97M-V is off by a mean of 0.22 eV (2.3%), which passes the limit of 5% that was set beforehand, as do its trends."], "members": [{"member": "PdH(hfac) (X = H)", "note": "In the reference determinant of B2GP-PLYP-D3(BJ), PdH(hfac)⁺ at the neutral's structure is a mixture of spins (⟨S²⟩ is 0.92, against 0.75 for a pure doublet), which makes B2GP-PLYP-D3(BJ) less sure.", "ωB97M-V": 9.65, "PBE0-D3(BJ)": 9.57, "r²SCAN-D4": 9.43, "B2GP-PLYP-D3(BJ)": 9.86}, {"member": "PdF(hfac) (X = F)", "note": "In the reference determinant of B2GP-PLYP-D3(BJ), PdF(hfac)⁺ at the neutral's structure is a mixture of spins (⟨S²⟩ is 0.96, against 0.75 for a pure doublet), which makes B2GP-PLYP-D3(BJ) less sure.", "ωB97M-V": 10.25, "PBE0-D3(BJ)": 10.0, "r²SCAN-D4": 9.57, "B2GP-PLYP-D3(BJ)": 10.49}, {"member": "Pd(NH2)(hfac) (X = NH2, amido)", "note": "In the reference determinant of B2GP-PLYP-D3(BJ), Pd(NH2)(hfac)⁺ at the neutral's structure is a mixture of spins (⟨S²⟩ is 1.02, against 0.75 for a pure doublet), which makes B2GP-PLYP-D3(BJ) less sure.", "ωB97M-V": 9.24, "PBE0-D3(BJ)": 8.99, "r²SCAN-D4": 8.77, "B2GP-PLYP-D3(BJ)": 9.43}, {"member": "Pd(OH)(hfac) (X = OH, hydroxo)", "ωB97M-V": 9.51, "PBE0-D3(BJ)": 9.17, "r²SCAN-D4": 8.8, "B2GP-PLYP-D3(BJ)": 9.71}, {"member": "Pd(hfac)2 (X = hfac, hexafluoroacetylacetonato)", "ωB97M-V": 9.78, "PBE0-D3(BJ)": 9.34, "r²SCAN-D4": 8.99, "B2GP-PLYP-D3(BJ)": 9.96}], "agreement": {"margin": 0.05, "all methods": {"on_each_member's_sign": {"agree": 5, "disagree": 0}, "on_each_pair's_order": {"agree": 8, "disagree": 1, "too_close_to_tell": 1}}, "PBE0-D3(BJ) against ωB97M-V": {"on_each_member's_sign": {"agree": 5, "disagree": 0}, "on_each_pair's_order": {"agree": 9, "disagree": 1}, "mean_difference": -0.272, "mean_absolute_difference_as_percent_of_the_mean_size": 2.8, "mean_absolute_difference_in_changes_between_members_as_percent_of_their_mean_size": 35.4}, "r²SCAN-D4 against ωB97M-V": {"on_each_member's_sign": {"agree": 5, "disagree": 0}, "on_each_pair's_order": {"agree": 8, "disagree": 1, "too_close_to_tell": 1}, "mean_difference": -0.574, "mean_absolute_difference_as_percent_of_the_mean_size": 5.9, "mean_absolute_difference_in_changes_between_members_as_percent_of_their_mean_size": 60.3}, "B2GP-PLYP-D3(BJ) against ωB97M-V": {"on_each_member's_sign": {"agree": 5, "disagree": 0}, "on_each_pair's_order": {"agree": 10, "disagree": 0}, "mean_difference": 0.204, "mean_absolute_difference_as_percent_of_the_mean_size": 2.1, "mean_absolute_difference_in_changes_between_members_as_percent_of_their_mean_size": 6.1}}}, {"quantity": "the adiabatic ionisation energy, in eV", "methods_and_checks": ["Single points in PySCF, in a triple-zeta basis with diffuse functions (quadruple zeta for CCSD(T)), on ωB97X-D3(BJ) structures, with a shared spin–orbit shift and, unless the value is vertical, zero-point energy. A member may never have been made. Each ion has the lowest form that any start reached. Other isomers weren't searched for, and may lie lower. The check that follows covers only the members that are marked as within it. On 23 measured adiabatic ionisation energies of transition metals' compounds (small oxides, carbonyls, Cp compounds and three monofluorides), ωB97M-V is off by a mean of 0.22 eV (2.9%), which passes the limit of 5% that was set beforehand, as do its trends."], "members": [{"member": "PdH(hfac) (X = H)", "note": "PdH(hfac)⁺ has 1 stretched or broken Pd–H bond (2.98 Å) and 1 new O–H contact at a bonding distance (0.97 Å). So this value isn't comparable with an intact ion's.", "ωB97M-V": 7.37, "PBE0-D3(BJ)": 7.51, "r²SCAN-D4": 7.92, "B2GP-PLYP-D3(BJ)": 7.6}, {"member": "PdF(hfac) (X = F)", "note": "In r²SCAN-D4 the adiabatic ionisation energy is above the vertical one, by up to 0.11 eV in electronic energy, which a method's own lowest structures and states couldn't give. These are single points on ωB97X-D3(BJ)'s, so at least one of the two values is poor there. In the reference determinant of B2GP-PLYP-D3(BJ), PdF(hfac)⁺ is a mixture of spins (⟨S²⟩ is 0.95, against 0.75 for a pure doublet), which makes B2GP-PLYP-D3(BJ) less sure.", "ωB97M-V": 9.87, "PBE0-D3(BJ)": 9.84, "r²SCAN-D4": 9.64, "B2GP-PLYP-D3(BJ)": 10.09}, {"member": "Pd(NH2)(hfac) (X = NH2, amido)", "ωB97M-V": 8.42, "PBE0-D3(BJ)": 8.21, "r²SCAN-D4": 8.06, "B2GP-PLYP-D3(BJ)": 8.49}, {"member": "Pd(OH)(hfac) (X = OH, hydroxo)", "ωB97M-V": 9.31, "PBE0-D3(BJ)": 8.98, "r²SCAN-D4": 8.68, "B2GP-PLYP-D3(BJ)": 9.46}, {"member": "Pd(hfac)2 (X = hfac, hexafluoroacetylacetonato)", "ωB97M-V": 9.47, "PBE0-D3(BJ)": 9.28, "r²SCAN-D4": 9.04, "B2GP-PLYP-D3(BJ)": 9.6}], "agreement": {"margin": 0.05, "all methods": {"on_each_member's_sign": {"agree": 5, "disagree": 0}, "on_each_pair's_order": {"agree": 10, "disagree": 0}}, "PBE0-D3(BJ) against ωB97M-V": {"on_each_member's_sign": {"agree": 5, "disagree": 0}, "on_each_pair's_order": {"agree": 10, "disagree": 0}, "mean_difference": -0.124, "mean_absolute_difference_as_percent_of_the_mean_size": 2.0, "mean_absolute_difference_in_changes_between_members_as_percent_of_their_mean_size": 18.5}, "r²SCAN-D4 against ωB97M-V": {"on_each_member's_sign": {"agree": 5, "disagree": 0}, "on_each_pair's_order": {"agree": 10, "disagree": 0}, "mean_difference": -0.22, "mean_absolute_difference_as_percent_of_the_mean_size": 5.0, "mean_absolute_difference_in_changes_between_members_as_percent_of_their_mean_size": 42.3}, "B2GP-PLYP-D3(BJ) against ωB97M-V": {"on_each_member's_sign": {"agree": 5, "disagree": 0}, "on_each_pair's_order": {"agree": 10, "disagree": 0}, "mean_difference": 0.16, "mean_absolute_difference_as_percent_of_the_mean_size": 1.8, "mean_absolute_difference_in_changes_between_members_as_percent_of_their_mean_size": 6.8}}}, {"quantity": "the adiabatic electron affinity, in eV", "methods_and_checks": ["Single points in PySCF, in a triple-zeta basis with diffuse functions (quadruple zeta for CCSD(T)), on ωB97X-D3(BJ) structures, with a shared spin–orbit shift and, unless the value is vertical, zero-point energy. A member may never have been made. Each ion has the lowest form that any start reached. Other isomers weren't searched for, and may lie lower. The check that follows covers only the members that are marked as within it. On 36 measured adiabatic electron affinities of transition metals' compounds (mostly oxides and carbonyls, with only two halides), ωB97M-V is off by a mean of 0.20 eV (9.8%), which passes the limit of 12% that was set beforehand, as do its trends."], "members": [{"member": "PdH(hfac) (X = H)", "ωB97M-V": 2.58, "PBE0-D3(BJ)": 2.53, "r²SCAN-D4": 2.5, "B2GP-PLYP-D3(BJ)": 2.51}, {"member": "PdF(hfac) (X = F)", "ωB97M-V": 3.33, "PBE0-D3(BJ)": 3.16, "r²SCAN-D4": 3.01, "B2GP-PLYP-D3(BJ)": 3.34}, {"member": "Pd(NH2)(hfac) (X = NH2, amido)", "ωB97M-V": 2.5, "PBE0-D3(BJ)": 2.35, "r²SCAN-D4": 2.26, "B2GP-PLYP-D3(BJ)": 2.38}, {"member": "Pd(OH)(hfac) (X = OH, hydroxo)", "ωB97M-V": 2.9, "PBE0-D3(BJ)": 2.74, "r²SCAN-D4": 2.63, "B2GP-PLYP-D3(BJ)": 2.87}, {"member": "Pd(hfac)2 (X = hfac, hexafluoroacetylacetonato)", "ωB97M-V": 2.87, "PBE0-D3(BJ)": 2.66, "r²SCAN-D4": 2.48, "B2GP-PLYP-D3(BJ)": 2.8}], "agreement": {"margin": 0.05, "all methods": {"on_each_member's_sign": {"agree": 5, "disagree": 0}, "on_each_pair's_order": {"agree": 8, "disagree": 0, "too_close_to_tell": 2}}, "PBE0-D3(BJ) against ωB97M-V": {"on_each_member's_sign": {"agree": 5, "disagree": 0}, "on_each_pair's_order": {"agree": 9, "disagree": 0, "too_close_to_tell": 1}, "mean_difference": -0.148, "mean_absolute_difference_as_percent_of_the_mean_size": 5.2, "mean_absolute_difference_in_changes_between_members_as_percent_of_their_mean_size": 17.2}, "r²SCAN-D4 against ωB97M-V": {"on_each_member's_sign": {"agree": 5, "disagree": 0}, "on_each_pair's_order": {"agree": 8, "disagree": 0, "too_close_to_tell": 2}, "mean_difference": -0.26, "mean_absolute_difference_as_percent_of_the_mean_size": 9.2, "mean_absolute_difference_in_changes_between_members_as_percent_of_their_mean_size": 35.4}, "B2GP-PLYP-D3(BJ) against ωB97M-V": {"on_each_member's_sign": {"agree": 5, "disagree": 0}, "on_each_pair's_order": {"agree": 9, "disagree": 0, "too_close_to_tell": 1}, "mean_difference": -0.056, "mean_absolute_difference_as_percent_of_the_mean_size": 2.1, "mean_absolute_difference_in_changes_between_members_as_percent_of_their_mean_size": 15.2}}}, {"quantity": "the peak of the total cross section for ionisation by electrons, in Å²", "methods_and_checks": ["The binary-encounter-Bethe (BEB) model, on PySCF's Hartree–Fock orbitals with its threshold moved to DFT's ionisation energy, or on G₀W₀'s levels from ωB97X-D3(BJ). Both have core potentials beyond Ne. On 1 measured peak cross section of a transition metal's compound, BEB on Hartree–Fock's levels is off by 0.30 Å² (2.0%), but that is too few to judge."], "members": [{"member": "PdH(hfac) (X = H)", "BEB on Hartree–Fock's levels": 19.9, "BEB on G₀W₀'s levels": 24.4}, {"member": "PdF(hfac) (X = F)", "BEB on Hartree–Fock's levels": 19.6, "BEB on G₀W₀'s levels": 24.3}, {"member": "Pd(NH2)(hfac) (X = NH2, amido)", "BEB on Hartree–Fock's levels": 21.8, "BEB on G₀W₀'s levels": 26.8}, {"member": "Pd(OH)(hfac) (X = OH, hydroxo)", "BEB on Hartree–Fock's levels": 20.9, "BEB on G₀W₀'s levels": 25.7}, {"member": "Pd(hfac)2 (X = hfac, hexafluoroacetylacetonato)", "BEB on Hartree–Fock's levels": 33.0}], "agreement": {"BEB on G₀W₀'s levels against BEB on Hartree–Fock's levels": {"on_each_member's_sign": {"agree": 4, "disagree": 0}, "on_each_pair's_order": {"agree": 6, "disagree": 0}, "mean_difference": 4.75, "mean_absolute_difference_as_percent_of_the_mean_size": 23.1, "mean_absolute_difference_in_changes_between_members_as_percent_of_their_mean_size": 21.1}}}, {"quantity": "the mean static electronic polarisability, in Å³", "methods_and_checks": ["ωB97M-V without its VV10 term, in PySCF, with all electrons in x2c-TZVPPall and diffuse functions. The polarisability is the electronic part alone, from the dipole in small static fields. The check that follows covers only the members that are marked as within it. On 16 measured polarisabilities (of hydrides, halides, three metallocenes and OsO4), ωB97M-V is off by a mean of 0.31 Å³ (3.6%), which passes the limit of 6% that was set beforehand, as do its trends."], "members": [{"member": "PdH(hfac) (X = H)", "ωB97M-V": 15.9}, {"member": "PdF(hfac) (X = F)", "ωB97M-V": 15.8}, {"member": "Pd(NH2)(hfac) (X = NH2, amido)", "ωB97M-V": 18.0}, {"member": "Pd(OH)(hfac) (X = OH, hydroxo)", "ωB97M-V": 16.8}, {"member": "Pd(hfac)2 (X = hfac, hexafluoroacetylacetonato)", "ωB97M-V": 27.6}]}]}